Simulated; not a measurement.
{"formula": "Ni(NH3)2C2O4", "space_group": "C2/c", "property": "band gap and magnetic moments under pressure", "method": {"name": "r²SCAN+U+rVV10 (U = 2.4 eV on Ni), from cells of slightly less and more volume with the shape and atoms relaxed, at 0 K", "program": "dft", "known_error": "In our tests of r²SCAN on nine mostly stiff crystals without moments, the gap's dE/d ln V was on average 1.0 eV from the measured one and its dE/dP 7 meV per GPa, though a soft crystal's error per GPa can be many times that, and those tests say nothing of a magnet's slopes."}, "notes": ["Its molecules, chains or layers are only weakly bound to one another, so the modulus, and any slope per GPa, is rough.", "The remaining notes are on the crystal's structure and ground state.", "In our tests on oxides of divalent Mn or Ni, the gap in r²SCAN with a U was mostly too narrow, by up to 1.8 eV.", "r²SCAN+U+rVV10 can choose the wrong magnetic order, or give one to a crystal that really has none."], "caution": "The crystal's structure or ground state is in some doubt; see the notes after the results.", "values": {"gap_slope_with_pressure_meV_per_GPa": -123, "gap_slope_with_log_volume_eV": 3.33, "least_direct_gap_slope_with_log_volume_eV": 3.11, "log_moment_slope_with_log_volume": 0.0, "hydrostatic_bulk_modulus_GPa": 27.0}, "structure": {"cell": {"a": 13.055, "b": 6.725, "c": 8.651, "beta": 128.77}, "sites": [["Ni", "4e", 0, 0.2431, 0.25], ["C", "8f", 0.0589, 0.0587, 0.5893], ["O", "8f", 0.0932, 0.2128, 0.549], ["O", "8f", 0.1116, -0.0068, 0.7592], ["N", "8f", 0.1409, 0.441, 0.3093], ["H", "8f", 0.1126, 0.4422, 0.7151], ["H", "8f", 0.1941, 0.5013, 0.9487], ["H", "8f", 0.2084, 0.3636, 0.31]], "relaxed_in": "r²SCAN+U+rVV10 (U = 2.4 eV on Ni)", "starting_structure": "a measured one from the Crystallography Open Database"}, "ground_state": {"method": "r²SCAN+U+rVV10", "program": "dft", "energy_above_hull_meV_per_atom": 37, "band_gap_eV": 3.07, "magnetic_order": "antiferromagnetic"}, "notes_on_the_results": {"notes": ["With 2% less and more volume (steps of 0.02 in ln V), and the shape and atoms relaxed, in the same magnetic order, the pressure changes by +0.58 and −0.50 GPa, which is a bulk modulus of 27.0 GPa. Each 1% of volume changes a by 0.36%, b by 0.58% and c by 0.04%, and the angles too.", "The r²SCAN+U+rVV10 gap changes by −69 meV when squeezed and by +64 meV when stretched, so dE/d ln V is 3.33 eV and dE/dP is −123.4 meV per GPa.", "The least direct gap changes by −65 meV when squeezed and by +60 meV when stretched, so its dE/d ln V is 3.11 eV and its dE/dP is −115.5 meV per GPa.", "The integral of the spin density's size, which is 0.14 μB per atom, changes by 0.00% when squeezed and by 0.00% when stretched, so d ln m/d ln V is 0.00.", "The remaining notes are on the crystal's structure and ground state.", "The lowest calculated mixture of competing phases rests on the fitted energy of Ni, with which that metal's compounds are usually off by 0.1 eV for each of its atoms, and seldom by over 0.3. Alloys and other metal-rich compounds of Ni are left out in r²SCAN+U+rVV10, and one of them might lower the mixture."]}, "run_times": {"this_property": ["r²SCAN+U+rVV10 relaxation in a fixed cell, 9 runs (30 atoms, 144 k-points, spin-polarised): from 49 s (3 steps) to 1.8 min (7 steps) on 16 vCPUs (AMD EPYC), summing to 12 min.", "r²SCAN+U+rVV10 single point with band energies, 3 runs (30 atoms, 144 k-points, bands at 54 k-points, spin-polarised): 35 to 39 s each on 16 vCPUs (AMD EPYC), summing to 1.8 min.", "Together these used 3.6 vCPU-hours."]}}